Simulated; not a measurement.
{"formula": "SbO2", "space_group": "C2/c", "property": "surface energy and band edges", "of": {"face": "(1 0 0)", "termination": "half a plane of Sb, with O at 1.10 Å beneath it as cut"}, "method": {"name": "r²SCAN on a slab, with HSE06 for the band edges that are marked so", "program": "dft", "known_error": "In our tests on ten faces, ionisation energies were on average 0.4 eV off in HSE06 and 0.8 in r²SCAN, and up to 1.1 and 1.7 too low (MgO), and seven faces' affinities 0.3 and 0.4 eV off on average, and up to 0.9 and 1.2; the surface energy is untested."}, "notes": ["The cut leaves half of one plane on each side, and a face that ends in a whole plane can have very different values.", "The cut breaks 15.2 Sb–O (2.03 to 2.21 Å) bonds per nm², for the two new faces together.", "The slab is bare and stoichiometric. A learned potential (PET-OMat) chose its cut and starting positions, from which r²SCAN relaxed it, with its middle held. A reconstruction may have been missed.", "The values leave out spin–orbit coupling.", "The remaining notes are on the crystal's structure and ground state.", "The gap in r²SCAN is typically 20 to 30% too narrow, by our tests."], "structure": {"cell": {"a": 12.127, "b": 4.864, "c": 5.406, "beta": 104.21}, "sites": [["Sb", "4c", 0.25, 0.25, 0], ["Sb", "4e", 0, 0.2124, 0.25], ["O", "8f", 0.0938, 0.0876, 0.9657], ["O", "8f", 0.1924, 0.4483, 0.6761]], "relaxed_in": "r²SCAN", "starting_structure": "a measured one from the Crystallography Open Database", "slab": {"atoms": 36, "thickness_A": 17.6, "surface_cell": {"a": 4.86, "b": 5.41, "gamma": 90.0}}}, "values": {"surface_energy_J_per_m2": 0.57, "ionisation_energy_eV": 6.12, "electron_affinity_eV": 3.3, "ionisation_energy_hse06_eV": 6.54, "electron_affinity_hse06_eV": 3.02, "gap_at_face_eV": 2.82, "tensile_surface_stress_averaged_over_directions_N_per_m": -1.6, "outer_atoms_move_out_from_slab_middle_A": {"Sb": -0.7}}, "ground_state": {"method": "r²SCAN", "program": "dft", "energy_above_hull_meV_per_atom": 0, "magnetic_order": "none"}, "notes_on_the_results": {"notes": ["Relaxing forms new Sb–O bonds of 2.15 Å in place of severed ones."]}, "run_times": {"this_property": ["The learned potential PET-OMat, first guess at the structure, which DFT may not use (12 atoms): 12 s on 4 vCPUs (AMD EPYC).", "The learned potential PET-OMat, screening and relaxations of candidate slabs, 3 runs (at most 128 atoms): from 72 s (1 face) to 10 min (13 faces) on 16 vCPUs (AMD EPYC), summing to 13 min.", "r²SCAN relaxation in a fixed cell, 6 runs (cell with vacuum): from 14 s (24 atoms, 12 k-points, 8 steps) to 38 s (48 atoms, 9 k-points, 8 steps) on 16 vCPUs (AMD EPYC), summing to 2.8 min.", "r²SCAN single point, 6 runs (cell with vacuum): from 9 s (24 atoms, 20 k-points) to 44 s (72 atoms, 12 k-points) on 16 vCPUs (AMD EPYC), summing to 2.0 min.", "r²SCAN single point, 6 runs: from 8 s (12 atoms, 100 k-points) to 24 s (48 atoms, 4 k-points, cell with vacuum) on 4 vCPUs (AMD EPYC), summing to 87 s.", "r²SCAN single point with band energies, 3 runs (cell with vacuum): from 31 s (36 atoms, 20 k-points, bands at 38 k-points) to 66 s (72 atoms, 12 k-points, bands at 20 k-points) on 16 vCPUs (AMD EPYC), summing to 2.3 min.", "r²SCAN single point with band energies, 2 runs (12 atoms, bands at 1 k-point): 6 s (48 k-points) and 7 s (60 k-points) on 4 vCPUs (AMD EPYC).", "HSE06 single point with band energies (12 atoms, 60 k-points, bands at 3 k-points): 22 s on 16 vCPUs (AMD EPYC).", "HSE06 single point, 3 runs (cell with vacuum): from 2.2 min (24 atoms, 9 k-points) to 12 min (48 atoms, 4 k-points) on 16 vCPUs (AMD EPYC), summing to 18 min.", "Together these used 11 vCPU-hours.", "These runs were for 3 cuts of its faces together."]}}